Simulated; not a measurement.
{"formula": "TlNCl", "space_group": "Immm", "property": "refractive index and optical absorption", "method": {"name": "r²SCAN+rVV10 by independent particles, moved to HSE06's gap, without excitons, local fields, phonons or spin–orbit coupling", "program": "dft", "known_error": "In our tests on 54 crystals with direct gaps over 1.2 eV, it missed the refractive index measured below the gap by 3% on average, while Abbe numbers were about a quarter too high, and absorption near the edge was often only half the measured."}, "notes": ["Local fields would lower the index and the absorption most for light polarised perpendicular to its layers. In our tests on four layered semiconductors, that index less the one within the layers was 0.2 to 0.6 too high, so a large birefringence may be half the real one, and a small one many times too small or of the wrong sign. If p, d or f levels of Tl form a band edge, spin–orbit coupling mixes them, which can brighten a weak or forbidden transition, though not one that parity forbids, and can shrink the spread between polarisations.", "The onsets rest on HSE06's gap, which is too narrow in such halides, and leave out excitons, which lower a real edge and so take back part of that error. In our tests on five, that gap lay from 1.5 eV under the measured edge of absorption to 0.3 above it.", "In our tests on five halides of Tl or Pb, HSE06's gap with the coupling was 0.4 to 1.0 eV narrower than the measured one.", "Coordinates of k are in the reciprocal axes of the conventional cell.", "The remaining notes are on the crystal's structure and ground state.", "Without spin–orbit coupling, the gap in r²SCAN+rVV10 of a halide of Tl or Pb is typically about 10% too narrow."], "caution": "Some of these results are doubtful; see the notes after them.", "structure": {"cell": {"a": 4.192, "b": 4.444, "c": 18.12}, "sites": [["Tl", "4i", 0, 0, 0.3494], ["N", "4g", 0, 0.1231, 0], ["Cl", "4i", 0, 0, 0.1889]], "relaxed_in": "r²SCAN+rVV10", "starting_structure": "a calculated one from the Open Quantum Materials Database"}, "values": {"refractive_index_at_long_wavelengths": 1.9, "electronic_permittivity": 3.59, "refractive_index_at_589_nm": 1.95, "refractive_index_at_589_nm_by_polarisation": {"along a": 1.95, "along b": 2.02, "along c": 1.89}, "birefringence_at_long_wavelengths": 0.111, "birefringence_at_589_nm": 0.124, "abbe_number": 21, "onset_of_direct_absorption_at_1_per_μm_eV": 4.32, "onset_above_band_gap_eV": 0.27, "onset_of_direct_absorption_at_10_per_μm_eV": 4.63, "direct_absorption_at_589_nm_per_μm": 0, "efficiency_of_an_ideal_solar_cell_0.5_μm_thick_by_direct_absorption_percent": 0.0}, "ground_state": {"method": "r²SCAN+rVV10", "program": "dft", "energy_above_hull_meV_per_atom": 48, "magnetic_order": "none"}, "notes_on_the_results": {"notes": ["Every transition is moved up by 0.72 eV, which makes the least direct gap 4.31 eV, as in HSE06. The band gap in HSE06 is 4.05 eV, and without phonons nothing is absorbed between the two.", "The transition across r²SCAN+rVV10's least direct gap, at a point near k = (0, 0.41, 0.92), is weak: its Kane energy 2|p|²/m is 0.91 eV, as a mean over polarisations (0.00 along a, 2.7 along b and 0.00 along c). The first transition at that point whose mean Kane energy is 1 eV or more lies 0.95 eV higher.", "Some polarisation reaches 1 per μm at 4.31 eV, and at 4.41 eV all of them do, a spread of 0.10 eV. By axis, it is first reached at 4.41 eV along a, 4.31 eV along b and 4.40 eV along c.", "Up to 11 eV, the mean ε₂, smoothed by 0.1 eV, has peaks of 3.2 at 4.9 eV, 5.4 at 6.7 eV and 6.2 at 7.5 eV.", "Spin–orbit coupling, which is left out, narrows the least direct gap by 0.15 eV, and may move the onsets by as much.", "The remaining notes are on the crystal's structure and ground state.", "The crystal's relaxation began in space group C2/m with 6 atoms in the primitive cell, and ended within 0.03 Å of the higher symmetry of space group Immm."]}, "run_times": {"this_property": ["HSE06 single point with band energies (6 atoms, 35 k-points, bands at 11 k-points): 15 s on 16 vCPUs (Intel Xeon).", "r²SCAN+rVV10 single point with independent-particle optics (6 atoms, 100 k-points, 50-point k-mesh for the optics, 56 bands, k·p interpolation between the k-points): 25 s on 4 vCPUs (Intel Xeon).", "r²SCAN+rVV10 single point with independent-particle optics (6 atoms, 100 k-points, 1 k-point for the optics, 16 empty bands): 19 s on 4 vCPUs (Intel Xeon).", "Together these used 6.9 vCPU-minutes."]}}